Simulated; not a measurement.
{"formula": "C10H28N32O8", "space_group": "P-1", "property": "spin–orbit splittings at the band edges", "method": {"name": "r²SCAN with spin–orbit coupling", "program": "dft", "known_error": "In our tests on 11 semiconductors with no atom heavier than tellurium, r²SCAN's split-off energies were typically 5% under the measured ones (in Carrier and Wei, arXiv:cond-mat/0403409), while its gaps are usually too narrow, and its spin splittings have had only one test against measurement (Sakano et al., arXiv:1205.3005)."}, "notes": ["The bands, and so the gap, were made self-consistent with spin–orbit coupling, with no atom moved.", "The crystal has an inversion, which with time reversal keeps every level twofold, so no band's spins are split.", "Coordinates of k are in the reciprocal axes of the conventional cell.", "The remaining notes are on the crystal's structure and ground state.", "In a crystal of molecules, the gap in r²SCAN+rVV10 was typically 35 to 45% narrower than by G₀W₀ in our tests."], "structure": {"cell": {"a": 9.159, "b": 9.275, "c": 9.803, "alpha": 110.45, "beta": 95.86, "gamma": 116.54}, "sites": [["C", "2i", 0.0165, 0.4746, 0.0583], ["C", "2i", 0.1392, 0.3995, 0.203], ["C", "2i", 0.2319, 0.9402, 0.1398], ["C", "2i", 0.2977, 0.7515, 0.5335], ["C", "2i", 0.444, 0.9773, 0.0445], ["H", "2i", 0.0387, 0.9898, 0.1169], ["H", "2i", 0.0625, 0.6576, 0.6931], ["H", "2i", 0.0589, 0.9197, 0.2549], ["H", "2i", 0.1692, 0.1946, 0.6251], ["H", "2i", 0.2215, 0.3247, 0.3484], ["H", "2i", 0.2384, 0.0004, 0.8438], ["H", "2i", 0.2421, 0.3856, 0.9205], ["H", "2i", 0.3227, 0.1929, 0.9948], ["H", "2i", 0.338, 0.2043, 0.6777], ["H", "2i", 0.3341, 0.8377, 0.3485], ["H", "2i", 0.3558, 0.3859, 0.2351], ["H", "2i", 0.3476, 0.605, 0.0336], ["H", "2i", 0.3891, 0.4682, 0.7794], ["H", "2i", 0.4114, 0.6245, 0.7387], ["O", "2i", 0.0591, 0.2148, 0.4573], ["O", "2i", 0.1102, 0.8413, 0.4039], ["O", "2i", 0.2481, 0.2185, 0.7158], ["O", "2i", 0.463, 0.5969, 0.8119], ["N", "2i", 0.0044, 0.6116, 0.7676], ["N", "2i", 0.0697, 0.7928, 0.5042], ["N", "2i", 0.082, 0.5657, 0.8575], ["N", "2i", 0.0844, 0.9277, 0.1589], ["N", "2i", 0.157, 0.4587, 0.0937], ["N", "2i", 0.1591, 0.7471, 0.576], ["N", "2i", 0.2367, 0.0581, 0.9528], ["N", "2i", 0.2428, 0.3602, 0.2625], ["N", "2i", 0.2905, 0.4811, 0.0315], ["N", "2i", 0.3032, 0.9969, 0.0395], ["N", "2i", 0.3239, 0.8895, 0.2026], ["N", "2i", 0.3682, 0.7975, 0.4303], ["N", "2i", 0.3905, 0.7027, 0.5998], ["N", "2i", 0.4568, 0.9118, 0.1411], ["N", "2i", 0.4828, 0.278, 0.4628], ["N", "2i", 0.4948, 0.2219, 0.5645]], "relaxed_in": "r²SCAN+rVV10", "starting_structure": "a measured one from the Crystallography Open Database"}, "values": {"r²SCAN_gap_without_the_coupling_eV": 2.56, "r²SCAN_gap_with_the_coupling_eV": 2.56, "valence_top_at": "Γ", "conduction_bottom_at": "zone-boundary point k = (0, 0, 0.5)", "valence_spin_splitting_meV": 0, "valence_spin_splitting_coefficient_α_eV_Å": 0, "conduction_spin_splitting_meV": 0, "conduction_spin_splitting_coefficient_α_eV_Å": 0}, "ground_state": {"method": "r²SCAN+rVV10", "program": "dft", "energy_above_hull_meV_per_atom": 296, "magnetic_order": "none"}, "notes_on_the_results": {"notes": ["Without the coupling, the conduction edge at the zone-boundary point k = (0, 0, 0.5) has three levels within 229 meV. With it, the second pair of levels there lies 192 meV higher than the first, and the third 229 meV higher. The closest fit to one threefold level has a split-off energy of under 1 meV. That doesn't count as a value, since unrelated levels can fit so small an energy by chance.", "Without the coupling, the valence edge isn't a threefold level that lies clear of the other bands, so it gets no split-off energy."]}, "run_times": {"this_property": ["r²SCAN single point, 2 runs (78 atoms): 8 s (3×3×3 k-mesh) and 17 s (4×4×4 k-mesh) on 16 vCPUs (AMD EPYC).", "r²SCAN single point with band energies, 2 runs (78 atoms, 3×3×3 k-mesh): 11 s (bands at 14 k-points) and 41 s (bands at 96 k-points) on 16 vCPUs.", "r²SCAN+SOC single point with band energies (78 atoms, 3×3×3 k-mesh, with a search for the band edges over many further k-points): 25 s on 16 vCPUs (AMD EPYC).", "Together these used 27 vCPU-minutes."]}}